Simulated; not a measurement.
{"formula": "DyCl3", "space_group": "Cmcm", "property": "orbital make-up of the electronic states", "method": {"name": "r²SCAN+rVV10, with Löwdin's projections of the states", "program": "our DFT code", "known_error": "In our tests on 61 crystals, our DFT code and VASP agreed within 0.05 eV on a centre and 1 point on a share nine times in ten, but another choice of orbitals often changes a share by 10 to 60% of itself, and typically moves a centre by 0.1 eV, or by 0.3 for an early metal's d and 0.7 for a metal's p."}, "notes": ["Our DFT code projects the states on free atoms' orbitals, made orthogonal by Löwdin's method, and our own script averages over energy, so counts and shares are approximate.", "A shell's centre is the mean energy of the middle 80% of its filled states, over all its element's atoms, and its marks are the means around their 10% and 90% points. Its count includes its share of the bonds, so a formally empty shell has one too.", "Energies are from the valence-band top, and states are counted down to −17 eV. A shell may have gaps between its marks, so its centre is a mean and needn't be a level. Weight in a distant band can pull a mark far out, and the centre too.", "The shares of the highest filled and the lowest empty state are means over any states that are degenerate with them. Those within 0.3 eV can differ, since a flatter band nearby can outweigh that state.", "The rest of the states lies in shells that aren't named, such as most elements' outer s, or in no orbital, as between the atoms. Most metals' empty p shells aren't projected on, so their neighbours' counts and shares take in part of that weight.", "The d shell of Dy is wide enough to take in part of the neighbours' states, so its weight in the filled states can be too high.", "The remaining notes are on the crystal's structure and ground state.", "Dy is calculated as trivalent, with its 4f electrons held in the core, so their moment and levels are left out. Its PAW file is pslibrary's, regenerated with an added f projector that was set by agreement with VASP.", "The gap in r²SCAN+rVV10 is usually too narrow, but the 4f levels that are left out, above all Pr's and Tb's, can really lie inside a wide gap, and make the real one narrower still."], "values": {"filled_shells": {"Dy 5d": {"electrons_per_atom": 1.7, "centre_eV": null, "lower_mark_eV": null, "upper_mark_eV": -1.2}, "Cl 3p": {"electrons_per_atom": 5.4, "centre_eV": -1.89, "lower_mark_eV": -3.5, "upper_mark_eV": -0.6}}, "shares_within_0.3_eV_of_the_valence_band_top_percent": {"Cl 3p": 98, "Dy 5d": 1, "the rest": 1}, "shares_within_0.3_eV_of_the_conduction_band_bottom_percent": {"Dy 5d": 79, "Cl 3p": 12, "the rest": 9}, "shares_of_the_highest_filled_state_percent": {"Cl 3p": 98, "Dy 5d": 1, "the rest": 1}, "shares_of_the_lowest_empty_state_percent": {"Dy 5d": 80, "Cl 3p": 11, "the rest": 9}}, "structure": {"cell": {"a": 3.781, "b": 11.759, "c": 8.444}, "sites": [["Dy", "4c", 0, 0.2427, 0.25], ["Cl", "4c", 0, 0.5848, 0.25], ["Cl", "8f", 0, 0.1477, 0.5664]], "relaxed_in": "r²SCAN+rVV10", "starting_structure": "a measured one from the Crystallography Open Database"}, "ground_state": {"method": "r²SCAN+rVV10", "program": "our DFT code", "energy_above_hull_meV_per_atom": 0, "magnetic_order_without_4f_moments": "none"}, "notes_on_the_results": {"notes": ["Part of Dy 5d lies far down, among the s bands, which pull its lower mark down to −14.0 eV, and can pull its centre too, which comes out at −4.07 eV, so neither is given as a value."]}, "run_times": {"this_property": ["Our DFT code, r²SCAN+rVV10 single point with density of states (8 atoms, 147 k-points, 1,792-point k-mesh for the density of states): 16 s on 16 vCPUs (AMD EPYC)."]}}